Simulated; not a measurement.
{"formula": "LiRe2O2F6", "space_group": "C2", "property": "relaxed structure and formation energy", "method": {"name": "r²SCAN", "program": "dft", "known_error": "On oxides and halides in our tests, it missed measured formation enthalpies by 0.07 eV per atom and volumes by 1% on average. Its competing phases and elements may have used any of our builds. Put on one zero, their energies agreed within 0.13 meV per atom in nine of ten, but about one magnetic run in fifty ended in another state."}, "notes": ["A learned potential took the relaxation's first steps, and DFT finished it. No distortion of lower symmetry was looked for, except any that an order of spins or orbitals brings, so the crystal may be unstable against one.", "The values with spin–orbit coupling rest on a further run, with no atom moved. All the others leave it out.", "The hull is built from a list of measured and predicted phases of these elements, in the same method. Most of those were relaxed by a learned potential and then loosely by DFT, which in a few left the potential's cell as it was.", "In our tests the cohesive energies of 22 transition metals missed by 0.4 eV per atom on average, and a compound carries its elements' errors in proportion.", "The states at the Fermi level are averaged over about 0.1 eV.", "A label such as F1 counts that element's sites, in the structure's order.", "The formation energy is relative to bcc Li, hcp Re, O₂ molecules and F₂ molecules.", "Our list of phases has no other structure of this formula, so none was compared."], "structure": {"cell": {"a": 10.048, "b": 3.709, "c": 8.529, "beta": 122.63}, "sites": [["Li", "2a", 0, 0, 0], ["Re", "4c", 0.1072, 0.7791, 0.6723], ["O", "4c", 0.1099, 0.2791, 0.6765], ["F", "4c", 0.1022, 0.7797, 0.8945], ["F", "4c", 0.1318, 0.7794, 0.4493], ["F", "4c", 0.1653, 0.2779, 0.1905]], "relaxed_in": "r²SCAN", "before_relaxation": {"source": "a guess, made by putting other elements into another crystal's structure, and relaxing or resizing it with learned potentials", "space_group": "C2", "cell": {"a": 10.277, "b": 3.695, "c": 8.726, "beta": 124.69}, "sites": [["Li", "2a", 0, 0, 0], ["Re", "4c", 0.1062, 0.8113, 0.6729], ["O", "4c", 0.1118, 0.3111, 0.6818], ["F", "4c", 0.0987, 0.8125, 0.8888], ["F", "4c", 0.1338, 0.8119, 0.4579], ["F", "4c", 0.1652, 0.3085, 0.1819]]}}, "values": {"formation_energy_eV_per_atom": -2.325, "energy_above_hull_meV_per_atom": 17, "cohesive_energy_eV_per_atom": 4.84, "band_gap_eV": 0.0, "states_at_fermi_level_per_eV_per_atom": 0.2, "unenhanced_sommerfeld_coefficient_mJ_per_K2_per_mol_of_atoms": 0.47, "density_g_per_cm3": 6.52, "volume_Å3_per_atom": 12.17, "magnetic_order": "none", "formation_energy_with_spin_orbit_eV_per_atom": -2.316, "band_gap_with_spin_orbit_eV": 0.0, "states_at_fermi_level_with_spin_orbit_per_eV_per_atom": 0.23, "dimensions_of_bonding": 3, "is_polar": true, "nearest_neighbours_Å": {"Re–O": 1.85, "Li–F": 1.88, "Re–F": 1.92}, "neighbours": {"Li": "4 F at 1.88 Å [LiF₄ tetrahedron, angles 101 to 128°]", "Re": "2 O at 1.85 Å, 4 F at 1.92 to 2.05 Å and 1 Re at 2.54 Å [ReO₂F₄ octahedron, angles 81 to 103°]", "O": "2 Re at 1.85 Å (178° apart)", "F1": "1 Li at 1.88 Å and 1 Re at 1.92 Å", "F2": "2 Re at 2.04 and 2.05 Å (77° apart)", "F3": "1 Li at 1.88 Å and 1 Re at 1.93 Å"}, "shortest_distances_of_other_pairs_Å": {"Li–Re": 3.54, "Li–Li": 3.71}, "lowest_mixture_of_other_formulas": [{"formula": "Li2ReF6", "space_group": "P4_2/mnm", "share_of_atoms": 0.409, "formation_energy_eV_per_atom": -2.754, "structure_is_from": "OQMD"}, {"formula": "ReF4", "space_group": "P-1", "share_of_atoms": 0.303, "formation_energy_eV_per_atom": -2.279, "structure_is_from": "our own calculations"}, {"formula": "Re2O5F", "space_group": "P4/mmm", "share_of_atoms": 0.242, "formation_energy_eV_per_atom": -1.86, "structure_is_from": "our own calculations"}, {"formula": "ReO2", "space_group": "Pbcn", "share_of_atoms": 0.045, "formation_energy_eV_per_atom": -1.644, "structure_is_from": "the Materials Project"}], "energy_above_that_mixture_meV_per_atom": 17}, "notes_on_the_results": {"notes": ["Through its 4 F, Li shares corners with 4 Re. Through its 2 O and 4 F, Re shares an edge with 1 Re, and corners with 2 Li and 2 Re (Re–O–Re 178°).", "Weak moments appear on a coarse mesh of k-points, but the finest leaves only a net 0.08 μB in its cell of 11 atoms, which counts as a trace."]}, "run_times": {"relaxation_and_ground_state": ["The learned potential PET-MAD, first guess at the structure, which DFT may not use (11 atoms): 11 s on 4 vCPUs (AMD EPYC).", "r²SCAN single point, 2 runs (11 atoms): 20 s (200 k-points, light settings) and 29 s (72 k-points, spin-polarised) on 4 vCPUs (Intel Xeon).", "r²SCAN single point, 13 runs: from 8 s (11 atoms, 200 k-points, spin-polarised, light settings) to 64 s (11 atoms, 756 k-points, spin-polarised) on 16 vCPUs, summing to 4.6 min.", "r²SCAN relaxation, 4 runs (11 atoms): from 19 s (300 k-points, 5 steps) to 48 s (336 k-points, spin-polarised, 9 steps) on 16 vCPUs, summing to 2.1 min.", "r²SCAN single point, 3 runs (22 atoms, spin-polarised, light settings): from 44 s (100 k-points) to 54 s (120 k-points) on 16 vCPUs (Intel Xeon), summing to 2.5 min.", "r²SCAN single point with band energies (11 atoms, 384 k-points, bands at 432 k-points): 13 s on 16 vCPUs (AMD EPYC).", "r²SCAN single point with density of states (11 atoms, 180 k-points, 1,440-point k-mesh for the density of states): 16 s on 16 vCPUs (Intel Xeon).", "r²SCAN+SOC single point with density of states (11 atoms, 180 k-points, 1,440-point k-mesh for the density of states): 59 s on 16 vCPUs (Intel Xeon).", "Together these used 2.9 vCPU-hours."]}}